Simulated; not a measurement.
{"formula": "La4RuGa", "space_group": "C2/c", "property": "relaxed structure and formation energy", "method": {"name": "r²SCAN", "program": "dft", "known_error": "On alloys and other crystals with few anions or none in our tests, it missed measured formation enthalpies by 0.05 eV per atom and volumes by 1.5% on average. Its competing phases and elements may have used any of our builds. Put on one zero, their energies agreed within 0.13 meV per atom in nine of ten, but about one magnetic run in fifty ended in another state."}, "notes": ["A learned potential took the relaxation's first steps, and DFT finished it. No distortion of lower symmetry was looked for, except any that an order of spins or orbitals brings, so the crystal may be unstable against one.", "The hull is built from a list of measured and predicted phases of these elements, in the same method. Most of those were relaxed by a learned potential and then loosely by DFT, which in a few left the potential's cell as it was.", "In our tests the cohesive energies of 22 transition metals missed by 0.4 eV per atom on average, and a compound carries its elements' errors in proportion.", "The states at the Fermi level are averaged over about 0.1 eV.", "A label such as La1 counts that element's sites, in the structure's order.", "The formation energy is relative to double hcp La, hcp Ru and α-Ga.", "Our list of phases has no other structure of this formula, so none was compared."], "caution": "Some of these results are doubtful; see the notes after them.", "values": {"formation_energy_eV_per_atom": -0.385, "energy_above_hull_meV_per_atom": 36, "cohesive_energy_eV_per_atom": 4.53, "band_gap_eV": 0.0, "states_at_fermi_level_per_eV_per_atom": 0.65, "unenhanced_sommerfeld_coefficient_mJ_per_K2_per_mol_of_atoms": 1.52, "density_g_per_cm3": 6.71, "volume_Å3_per_atom": 29.96, "magnetic_order": "ferromagnetic", "kind_of_order_is_decided_in_this_method": false, "net_moment_μB_per_formula_unit": 1.07, "dimensions_of_bonding": 3, "is_polar": false, "nearest_neighbours_Å": {"La–Ru": 2.78, "La–Ga": 3.17}, "neighbours": {"La1": "2 Ru at 3.16 and 3.25 Å, 2 Ga at 3.17 and 3.29 Å and 8 La at 3.55 to 3.92 Å", "La2": "2 Ru at 2.78 and 2.96 Å (68° apart), 2 Ga at 3.25 and 3.34 Å and 8 La at 3.57 to 3.92 Å", "Ru": "8 La at 2.78 to 3.25 Å and 2 Ru at 3.20 Å", "Ga": "8 La at 3.17 to 3.34 Å"}, "lowest_mixture_of_other_formulas": [{"formula": "La3RuGa", "space_group": "Pnma", "share_of_atoms": 0.521, "formation_energy_eV_per_atom": -0.484, "structure_is_by_analogy": true}, {"formula": "La4Ru", "space_group": "I4_1/amd", "share_of_atoms": 0.312, "formation_energy_eV_per_atom": -0.244, "structure_is_from": "Alexandria"}, {"formula": "La5Ga3", "space_group": "P4/ncc", "share_of_atoms": 0.167, "formation_energy_eV_per_atom": -0.557, "structure_is_from": "the Materials Project"}], "energy_above_that_mixture_meV_per_atom": 36}, "structure": {"cell": {"a": 9.05, "b": 14.249, "c": 6.396, "beta": 119.32}, "sites": [["La", "8f", 0.1197, 0.1835, 0.0802], ["La", "8f", 0.222, 0.436, 0.3265], ["Ru", "4e", 0, 0.0048, 0.25], ["Ga", "4e", 0, 0.6253, 0.25]], "relaxed_in": "r²SCAN", "before_relaxation": {"source": "a calculated one from the Alexandria database", "space_group": "C2/c", "cell": {"a": 9.031, "b": 14.04, "c": 6.357, "beta": 118.34}, "sites": [["La", "8f", 0.1184, 0.1837, 0.0779], ["La", "8f", 0.2196, 0.4318, 0.3267], ["Ru", "4e", 0, 0.0047, 0.25], ["Ga", "4e", 0, 0.6236, 0.25]]}}, "notes_on_the_results": {"notes": ["The magnetic order is undecided, since a rougher run with opposed spins, which are slight within the atomic spheres, ended near or below parallel spins and wasn't followed up. DFT often gives a metal weak moments that the real one lacks, so this one's may not be real."]}, "run_times": {"relaxation_and_ground_state": ["The learned potential PET-MAD, first guess at the structure, which DFT may not use (12 atoms): 13 s on 4 vCPUs (AMD EPYC).", "r²SCAN single point, 2 runs (12 atoms): 19 s (96 k-points, light settings) and 74 s (36 k-points, spin-polarised) on 4 vCPUs (AMD EPYC).", "r²SCAN single point, 11 runs: from 19 s (12 atoms, 96 k-points, spin-polarised, light settings) to 1.8 min (24 atoms, 48 k-points, spin-polarised, light settings) on 16 vCPUs (AMD EPYC), summing to 9.2 min.", "r²SCAN relaxation, 2 runs (12 atoms, 120 k-points): 28 s (7 steps) and 93 s (spin-polarised, 8 steps) on 16 vCPUs (AMD EPYC).", "r²SCAN single point with band energies (12 atoms, 288 k-points, bands at 203 k-points, spin-polarised): 2.1 min on 16 vCPUs (AMD EPYC).", "Together these used 3.7 vCPU-hours."]}}